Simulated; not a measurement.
{"formula": "Ba4MnTaO8", "space_group": "Cmmm", "property": "relaxed structure and formation energy", "method": {"name": "r²SCAN+U (U = 1.7 eV on Mn)", "program": "dft", "known_error": "On oxides and halides with a U in our tests, it missed measured formation enthalpies by 0.03 eV per atom and volumes by 1% on average. Its competing phases and elements may have used one too. Put on one zero, their energies agreed within 0.13 meV per atom in nine of ten, but about one magnetic run in fifty ended in another state."}, "notes": ["A learned potential took the relaxation's first steps, and DFT finished it. No distortion of lower symmetry was looked for, except any that an order of spins or orbitals brings, so the crystal may be unstable against one.", "The values with spin–orbit coupling rest on a further run, with no atom moved and the spins started along c. All the others leave it out.", "The hull is built from a list of measured and predicted phases of these elements, in the same method. Most of those were relaxed by a learned potential and then loosely by DFT, which in a few left the potential's cell as it was.", "The energies of the metals with a U, and of O₂, F₂ and Cl₂, each have a shift that is fitted to measured formation enthalpies.", "A label such as Ba1 counts that element's sites, in the structure's order.", "The formation energy is relative to bcc Ba, Mn's fitted energy, bcc Ta and O₂'s fitted energy.", "Our list of phases has no other structure of this formula, so none was compared.", "Its gap is called direct or indirect in the zone of the magnetic cell, which is twice as large as the crystal's primitive cell and folds its bands.", "In our tests on oxides, the gap in r²SCAN with a U missed measured ones by 0.5 eV on average, and was about as often too wide as too narrow.", "r²SCAN+U can choose the wrong magnetic order, or give one to a crystal that really has none."], "caution": "Some of these results are doubtful; see the notes after them.", "structure": {"cell": {"a": 5.821, "b": 13.144, "c": 5.808}, "sites": [["Ba", "4i", 0, 0.3541, 0], ["Ba", "4j", 0, 0.1431, 0.5], ["Mn", "2a", 0, 0, 0], ["Ta", "2c", 0.5, 0, 0.5], ["O", "4i", 0, 0.1477, 0], ["O", "4j", 0, 0.3464, 0.5], ["O", "8o", 0.2592, 0, 0.2582]], "relaxed_in": "r²SCAN+U (U = 1.7 eV on Mn)", "before_relaxation": {"source": "a calculated one, made by putting other elements into a structure from the Materials Project or the Crystallography Open Database and relaxing it with the learned potential PET-OMat", "space_group": "Cmmm", "cell": {"a": 5.875, "b": 13.326, "c": 5.867}, "sites": [["Ba", "4i", 0, 0.3548, 0], ["Ba", "4j", 0, 0.1432, 0.5], ["Mn", "2a", 0, 0, 0], ["Ta", "2c", 0.5, 0, 0.5], ["O", "4i", 0, 0.149, 0], ["O", "4j", 0, 0.3468, 0.5], ["O", "8o", 0.2596, 0, 0.2585]]}}, "values": {"formation_energy_eV_per_atom": -3.056, "energy_above_hull_meV_per_atom": 0, "band_gap_eV": 1.24, "gap_is_direct": false, "least_direct_gap_eV": 1.67, "density_g_per_cm3": 6.82, "volume_Å3_per_atom": 15.87, "magnetic_order": "antiferromagnetic", "kind_of_order_is_decided_in_this_method": true, "net_moment_μB_per_formula_unit": 0.0, "formation_energy_with_spin_orbit_eV_per_atom": -3.055, "band_gap_with_spin_orbit_eV": 1.24, "dimensions_of_bonding": 3, "is_polar": false, "nearest_neighbours_Å": {"Mn–O": 1.94, "Ta–O": 1.98, "Ba–O": 2.67}, "neighbours": {"Ba1 and Ba2": "9 O at 2.67 to 2.91 Å", "Mn": "6 O (2 at 1.94 and 4 at 2.13 Å) [MnO₆ octahedron]", "Ta": "6 O (4 at 1.98 and 2 at 2.02 Å) [TaO₆ octahedron]", "O1": "1 Mn at 1.94 Å and 5 Ba (1 at 2.71, 2 at 2.90 and 2 at 2.91 Å)", "O2": "1 Ta at 2.02 Å and 5 Ba (1 at 2.67 and 4 at 2.91 Å)", "O3": "1 Ta at 1.98 Å, 1 Mn at 2.13 Å (Ta–O–Mn 180°) and 4 Ba (2 at 2.79 and 2 at 2.81 Å)"}, "shortest_distances_of_other_pairs_Å": {"Ba–Mn": 3.46, "Ba–Ta": 3.47, "Ba–Ba": 3.76}, "lowest_mixture_of_other_formulas": [{"formula": "Ba4Ta2O9", "space_group": "P6_3/m", "share_of_atoms": 0.536, "formation_energy_eV_per_atom": -3.321, "structure_is_from": "the Materials Project"}, {"formula": "Ba4Mn2O7", "space_group": "Cmce", "share_of_atoms": 0.464, "formation_energy_eV_per_atom": -2.684, "structure_is_by_analogy": true}], "energy_above_that_mixture_meV_per_atom": -31}, "notes_on_the_results": {"notes": ["In a separate calculation of its elastic constants at 0 K, a strain lowered the structure's energy, so it came out mechanically unstable. These values are for it undistorted.", "Occupations of the d shells' natural orbitals, out of 1 for each spin, with U = 1.7 eV on Mn: Mn, majority 0.99 × 4, 0.48 and minority 0.24, 0.13, 0.09 × 2, 0.05.", "The electrons with a U may settle in several states, and this is the lowest that a search found in this cell."]}, "run_times": {"relaxation_and_ground_state": ["r²SCAN+U single point, 12 runs (spin-polarised): from 12 s (14 atoms, 36 k-points, light settings) to 26 s (28 atoms, 16 k-points, light settings) on 4 vCPUs (AMD EPYC), summing to 3.7 min.", "r²SCAN+U single point, 4 runs (spin-polarised): from 13 s (28 atoms, 24 k-points, light settings) to 46 s (28 atoms, 128 k-points) on 16 vCPUs (AMD EPYC), summing to 92 s.", "r²SCAN+U search for the lowest filling of the orbitals, 2 runs (spin-polarised, light settings): 12 s (14 atoms, 3×3×3 k-mesh) and 12 s (28 atoms, 9 k-points) on 4 vCPUs (AMD EPYC).", "r²SCAN+U relaxation (14 atoms, 48 k-points, spin-polarised, 5 steps): 12 s on 16 vCPUs (AMD EPYC).", "r²SCAN+U single point with band energies, 3 runs (28 atoms, spin-polarised): from 20 s (18 k-points, bands at 11 k-points) to 72 s (128 k-points, bands at 67 k-points) on 16 vCPUs (AMD EPYC), summing to 2.1 min.", "r²SCAN+U+SOC single point with band energies (28 atoms, 18 k-points, bands at 11 k-points): 3.1 min on 16 vCPUs (AMD EPYC).", "Together these used 2.1 vCPU-hours."]}}